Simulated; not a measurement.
{"formula": "C10H8ClN", "space_group": "Pca2_1", "property": "refractive index and optical absorption", "method": {"name": "r²SCAN+rVV10 by independent particles, moved to HSE06's gap, without excitons, local fields, phonons or spin–orbit coupling", "program": "dft", "known_error": "In our tests on three crystals of molecules or rare-gas atoms the refractive index was 6 to 9% too high, partly because their relaxed cells are denser than the measured ones."}, "notes": ["Local fields, which are strong in a molecule or a molecular ion, would lower the index most along its bonds, and can halve the birefringence.", "The onsets rest on HSE06's gap, which is too narrow in such crystals, and leave out excitons, which lower a real edge and so take back much of that error, or reverse it. In our two tests, that gap lay 0.3 and 0.4 eV above the measured edge of absorption.", "Coordinates of k are in the reciprocal axes of the conventional cell.", "The remaining notes are on the crystal's structure and ground state.", "In a crystal of molecules, the gap in r²SCAN+rVV10 was typically 35 to 45% narrower than by G₀W₀ in our tests."], "structure": {"cell": {"a": 12.311, "b": 5.017, "c": 13.023}, "sites": [["C", "4a", 0.0687, 0.1472, 0], ["C", "4a", 0.0712, 0.0946, 0.1059], ["C", "4a", 0.1048, 0.3203, 0.3618], ["C", "4a", 0.1339, 0.0065, 0.9339], ["C", "4a", 0.1402, 0.9045, 0.1448], ["C", "4a", 0.1584, 0.4211, 0.5448], ["C", "4a", 0.1695, 0.4751, 0.4384], ["C", "4a", 0.2049, 0.8044, 0.9698], ["C", "4a", 0.208, 0.759, 0.078], ["C", "4a", 0.2188, 0.5628, 0.614], ["H", "4a", 0.0148, 0.2984, 0.97], ["H", "4a", 0.018, 0.2072, 0.1561], ["H", "4a", 0.0192, 0.3797, 0.3629], ["H", "4a", 0.1072, 0.1073, 0.3789], ["H", "4a", 0.102, 0.2677, 0.5697], ["H", "4a", 0.1366, 0.3545, 0.2851], ["H", "4a", 0.1448, 0.8635, 0.2265], ["H", "4a", 0.2124, 0.5292, 0.6961], ["N", "4a", 0.2343, 0.6628, 0.4024], ["Cl", "4a", 0.1274, 0.0732, 0.8035]], "relaxed_in": "r²SCAN+rVV10", "starting_structure": "a measured one from the Crystallography Open Database"}, "values": {"refractive_index_at_long_wavelengths": 1.87, "electronic_permittivity": 3.49, "refractive_index_at_589_nm": 1.94, "refractive_index_at_589_nm_by_polarisation": {"along a": 1.88, "along b": 1.92, "along c": 2.03}, "birefringence_at_long_wavelengths": 0.138, "birefringence_at_589_nm": 0.153, "abbe_number": 15, "onset_of_direct_absorption_at_1_per_μm_eV": 3.84, "onset_above_band_gap_eV": 0.0, "onset_of_direct_absorption_at_10_per_μm_eV": 3.89, "direct_absorption_at_589_nm_per_μm": 0, "efficiency_of_an_ideal_solar_cell_0.5_μm_thick_by_direct_absorption_percent": 0.2}, "ground_state": {"method": "r²SCAN+rVV10", "program": "dft", "energy_above_hull_meV_per_atom": 237, "magnetic_order": "none"}, "notes_on_the_results": {"notes": ["Every transition is moved up by 0.71 eV, which makes the least direct gap 3.84 eV, as in HSE06. That is also its band gap, to within 0.02 eV.", "The transition across r²SCAN+rVV10's least direct gap, at the zone-boundary point k = (0, 0.5, 0), is weak: its Kane energy 2|p|²/m is 0.40 eV, as a mean over polarisations (0.07 along a, 0.22 along b and 0.92 along c). Several states lie at each end, and the Kane energy is summed over those at one end. The first transition at that point whose mean Kane energy is 1 eV or more lies 0.09 eV higher. But absorption is strong just above that gap, so the transition across the least direct gap doesn't describe the edge.", "The polarisations' onsets lie close together: their spread, from where one reaches 1 per μm to where all do, is 0.07 eV.", "Up to 11 eV, the mean ε₂, smoothed by 0.1 eV, has 7 peaks, of which the lowest in energy and the most prominent are 2.6 at 4.1 eV, 8.5 at 5.1 eV, 4.5 at 5.8 eV and 2.2 at 7.5 eV.", "The remaining notes are on the crystal's structure and ground state.", "Its volume ends 5% smaller than in the measured structure from which it began. The calculation leaves out thermal and zero-point expansion."]}, "run_times": {"this_property": ["HSE06 single point with band energies (80 atoms, 8 k-points, bands at 4 k-points): 63 s on 32 vCPUs (Intel Xeon).", "r²SCAN+rVV10 single point with independent-particle optics (80 atoms, 24 k-points, 12-point k-mesh for the optics, 314 bands, k·p interpolation between the k-points): 55 s on 16 vCPUs (AMD EPYC).", "r²SCAN+rVV10 single point with independent-particle optics (80 atoms, 24 k-points, 1 k-point for the optics, 112 empty bands): 45 s on 16 vCPUs (AMD EPYC).", "Together these used 60 vCPU-minutes."]}}